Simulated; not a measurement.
{"formula": "SrCoZnGe2", "space_group": "I-4m2", "property": "Bader charges", "method": {"name": "r²SCAN, with Bader's analysis of the density", "program": "our DFT code", "known_error": "In our tests on over 100 crystals, our DFT code's and VASP's mean charges of an element differed by 0.01 e in the median, and by about 0.3 e at most, in perchlorates, where our DFT code's match a calculation with all the electrons."}, "notes": ["A Bader charge is not an oxidation state: in a salt it's usually smaller, and in an alloy it also counts how the atoms share the space.", "Our own script averages the atoms' charges, and gives any maximum of the density on a bond between two like atoms of a non-metal or metalloid to those atoms.", "Electrons between the atoms, as in an electride, count as an atom's unless the density has a maximum there.", "The remaining notes are on the crystal's structure and ground state.", "r²SCAN puts the magnetic metals Cr, Fe and Co too low in energy beside many of their compounds, so one that has been made can seem unstable, most of all where that element is among its competing phases.", "r²SCAN can give a metal moments that are too large, or that the real one lacks, and can choose the wrong order."], "caution": "The crystal's structure or ground state is in some doubt; see the notes after the results.", "values": {"mean_charges_e": {"Sr": 1.37, "Co": 0.0, "Zn": 0.14, "Ge": -0.76}, "mean_basin_volumes_Å3": {"Sr": 18.0, "Co": 15.8, "Zn": 15.3, "Ge": 22.8}}, "structure": {"cell": {"a": 4.194, "c": 10.769}, "sites": [["Sr", "2a", 0, 0, 0], ["Co", "2c", 0, 0.5, 0.25], ["Zn", "2d", 0, 0.5, 0.75], ["Ge", "4e", 0, 0, 0.3761]], "relaxed_in": "r²SCAN", "starting_structure": "a calculated one from the Open Quantum Materials Database"}, "ground_state": {"method": "r²SCAN", "program": "our DFT code", "energy_above_hull_meV_per_atom": 66, "magnetic_order": "antiferromagnetic"}, "notes_on_the_results": {"notes": ["The remaining notes are on the crystal's structure and ground state.", "In its magnetic order, a distortion strains the crystal by up to 0.2%, which is averaged out in the structure that is given."]}, "run_times": {"this_property": ["Our DFT code, r²SCAN single point with Bader charges (10 atoms, 560 k-points, spin-polarised): 91 s on 16 vCPUs (AMD EPYC)."]}}